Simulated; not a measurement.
{"formula": "InOAt", "space_group": "Pmmn", "property": "spin–orbit splittings at the band edges", "method": {"name": "r²SCAN with spin–orbit coupling", "program": "dft", "known_error": "In our tests on 11 semiconductors with no atom heavier than tellurium, r²SCAN's split-off energies were typically 5% under the measured ones (in Carrier and Wei, arXiv:cond-mat/0403409), while its gaps are usually too narrow, and its spin splittings have had only one test against measurement (Sakano et al., arXiv:1205.3005)."}, "notes": ["The bands, and so the gap, were made self-consistent with spin–orbit coupling, with no atom moved.", "The crystal has an inversion, which with time reversal keeps every level twofold, so no band's spins are split.", "Coordinates of k are in the reciprocal axes of the conventional cell.", "The remaining notes are on the crystal's structure and ground state.", "Nearly all the compounds of At from which the hull is built are copies of like elements' compounds, so a missing competing phase is likelier than usual.", "Spin–orbit coupling, left out unless a result names it, is strong in At. In our r²SCAN tests it raised four astatides' formation energies by 0.2 eV per At atom, lowered KAtF₄'s by as much, and narrowed the astatides' gaps by up to 0.9 eV.", "The ground state's two gaps alone don't show whether spin–orbit coupling has inverted the bands.", "The gap of an oxide of Zn, Cd, In or tetravalent Sn in r²SCAN+rVV10 is often half the real one.", "With spin–orbit coupling a gap in r²SCAN+rVV10 is usually too narrow, unless the bands are inverted, so it needn't be nearer the real one than the gap without."], "caution": "Some of these results are doubtful; see the notes after them.", "structure": {"origin_choice": 2, "cell": {"a": 3.88, "b": 4.052, "c": 9.605}, "sites": [["In", "2a", 0.25, 0.25, 0.1002], ["O", "2b", 0.25, 0.75, 0.0253], ["At", "2b", 0.25, 0.75, 0.6662]], "relaxed_in": "r²SCAN+rVV10", "starting_structure": "a guess, made by putting other elements into another crystal's structure, with its cell estimated from like compounds, by learned potentials and a fit to DFT's volumes"}, "values": {"r²SCAN_gap_without_the_coupling_eV": 0.59, "r²SCAN_gap_with_the_coupling_eV": 0.14, "valence_top_at": "zone-boundary point k = (0, 0, 0.5)", "conduction_bottom_at": "Γ", "valence_spin_splitting_meV": 0, "valence_spin_splitting_coefficient_α_eV_Å": 0, "conduction_spin_splitting_meV": 0, "conduction_spin_splitting_coefficient_α_eV_Å": 0}, "ground_state": {"method": "r²SCAN+rVV10", "program": "dft", "energy_above_hull_meV_per_atom": 62, "magnetic_order": "none"}, "notes_on_the_results": {"notes": ["In so narrow a gap the coupling may have inverted the bands, which this calculation doesn't check.", "Without the coupling, neither edge is a threefold level that lies clear of the other bands, so no split-off energy is given."]}, "run_times": {"this_property": ["r²SCAN single point, 2 runs (6 atoms): 4 s (60 k-points) and 7 s (252 k-points) on 4 vCPUs (AMD EPYC).", "r²SCAN single point with band energies, 2 runs (6 atoms, 168 k-points): 6 s (bands at 11 k-points) and 14 s (bands at 159 k-points) on 4 vCPUs (AMD EPYC).", "r²SCAN+SOC single point with band energies (6 atoms, 100 k-points, with a search for the band edges over many further k-points): 31 s on 16 vCPUs (AMD EPYC).", "Together these used 10 vCPU-minutes."]}}